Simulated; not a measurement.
{"formula": "ZnGa2O4", "space_group": "Fd-3m", "property": "shifts of the vibrations at Γ with pressure", "method": {"name": "harmonic modes at Γ, from force constants by perturbation theory in r²SCAN, in cells with 2% less and more volume, with the shape and atoms relaxed", "program": "The DFT code, with our own scripts for the modes and their slopes", "known_error": "In our tests on 14 insulators without moments, half of 62 measured slopes, all under 10 cm⁻¹ per GPa, were met within 0.4, and nine in ten within 1.1."}, "notes": ["A Grüneisen parameter is −d ln ν/d ln V, and a slope is that times the frequency over the bulk modulus, both at zero pressure and 0 K.", "In our tests, two codes' Grüneisen parameters differed by up to 0.15 for lines above 170 cm⁻¹, and mostly by up to 0.4 for those from 90 to 150, and none under 90 was compared. For a line near 90 cm⁻¹ that pressure softens fast, they were −5.9 and −4.4.", "Polar modes are taken at their transverse frequencies.", "The remaining notes are on the crystal's structure and ground state.", "The gap in r²SCAN is typically 20 to 30% too narrow, by our tests."], "caution": "The crystal's structure or ground state is in some doubt; see the notes after the results.", "structure": {"origin_choice": 2, "cell": {"a": 8.328}, "sites": [["Zn", "8a", 0.125, 0.125, 0.125], ["Ga", "16d", 0.5, 0.5, 0.5], ["O", "32e", 0.2616, 0.2616, 0.2616]], "relaxed_in": "r²SCAN", "starting_structure": "a calculated one from the Materials Project"}, "values": {"highest_mode_slope_cm-1_per_GPa": 4.8, "highest_mode_gruneisen_parameter": 1.35, "least_gruneisen_parameter_of_modes_from_50_cm-1": 0.3, "modes": [{"frequency_cm-1": 133, "symmetry": "T2u", "allowed_in": "neither Raman nor infrared", "gruneisen_parameter": 0.3, "slope_cm-1_per_GPa": 0.2, "kinetic_energy_and_motion": "Ga 94%"}, {"frequency_cm-1": 174, "symmetry": "T1u", "allowed_in": "infrared", "gruneisen_parameter": 0.78, "slope_cm-1_per_GPa": 0.7, "kinetic_energy_and_motion": "Zn 55%, Ga 37%"}, {"frequency_cm-1": 183, "symmetry": "T2g", "allowed_in": "Raman", "gruneisen_parameter": 1.07, "slope_cm-1_per_GPa": 1.0, "kinetic_energy_and_motion": "Zn 95%"}, {"frequency_cm-1": 330, "symmetry": "T1u", "allowed_in": "infrared", "gruneisen_parameter": 1.52, "slope_cm-1_per_GPa": 2.5, "kinetic_energy_and_motion": "Ga 71%, Zn 19%"}, {"frequency_cm-1": 366, "symmetry": "Eg", "allowed_in": "Raman", "gruneisen_parameter": 1.34, "slope_cm-1_per_GPa": 2.5, "kinetic_energy_and_motion": "O 100%; stretches Ga–O"}, {"frequency_cm-1": 394, "symmetry": "T1u", "allowed_in": "infrared", "gruneisen_parameter": 1.46, "slope_cm-1_per_GPa": 2.9, "kinetic_energy_and_motion": "O 66%, Ga 33%; stretches Ga–O"}, {"frequency_cm-1": 463, "symmetry": "T2g", "allowed_in": "Raman", "gruneisen_parameter": 2.02, "slope_cm-1_per_GPa": 4.7, "kinetic_energy_and_motion": "O 95%"}, {"frequency_cm-1": 558, "symmetry": "T1u", "allowed_in": "infrared", "gruneisen_parameter": 1.86, "slope_cm-1_per_GPa": 5.3, "kinetic_energy_and_motion": "O 91%; stretches Ga–O and Zn–O"}, {"frequency_cm-1": 605, "symmetry": "T2g", "allowed_in": "Raman", "gruneisen_parameter": 1.28, "slope_cm-1_per_GPa": 3.9, "kinetic_energy_and_motion": "O 99%; stretches Ga–O"}, {"frequency_cm-1": 709, "symmetry": "A1g", "allowed_in": "Raman", "gruneisen_parameter": 1.35, "slope_cm-1_per_GPa": 4.8, "kinetic_energy_and_motion": "O 100%; stretches Zn–O and Ga–O"}], "other_modes_as_cm-1_and_gruneisen_parameter": [[218, 1.35], [329, 1.7], [404, 1.01], [420, 1.62], [551, 1.14], [695, 1.41]], "bulk_modulus_GPa": 198}, "measured": ["The measured highest Raman-active phonon that isn't an LO mode is 714 cm⁻¹, by Raman scattering (quoted by Stokey et al., Applied Physics Letters, 2020).", "A measured frequency includes anharmonicity, which a harmonic one leaves out, and a mode that the measurement doesn't see can lie higher.", "Measured: bulk modulus 233 GPa (spinel)."], "ground_state": {"method": "r²SCAN", "program": "dft", "energy_above_hull_meV_per_atom": 0, "magnetic_order": "none"}, "notes_on_the_results": {"notes": ["A separate calculation of its harmonic spectrum, by frozen waves, found no imaginary mode at its own wavevectors.", "The remaining notes are on the crystal's structure and ground state.", "Learned potentials relaxed some other structures of this formula and put them higher, and DFT didn't calculate them, so one may still be lower."]}, "run_times": {"this_property": ["r²SCAN relaxation in a fixed cell, 2 runs (14 atoms, 7×7×7 k-mesh): 3 s (1 step) and 5 s (3 steps) on 16 vCPUs.", "r²SCAN relaxation in a fixed cell (14 atoms, 7×7×7 k-mesh, 3 steps): 31 s on 4 vCPUs (AMD EPYC).", "r²SCAN DFPT Γ-point phonons with their ground state, 3 runs (14 atoms, 4×4×4 k-mesh): 22 to 46 s each on 16 vCPUs, summing to 1.7 min.", "Together these used 31 vCPU-minutes."]}}